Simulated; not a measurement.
{"film": "amorphous In₂O₃", "defect": "one H in an oxygen vacancy", "series": "Single H atoms in oxygen vacancies in amorphous In₂O₃, from site to site", "method": "Plane-wave PAW DFT in our DFT code, at the one k-point (¼, ¼, ¼) and at the film's own fixed lattice. r²SCAN found the structures, with the middle of a smooth cutoff at 330 eV in the searches and then at 540 eV. HSE06, DD-PBE0 and HISS are single points at those structures, at 510 eV. DD-PBE0 has 1/ε∞ = 0.243 of exact exchange, by the film's calculated ε∞, and HISS is a double range-separated hybrid. An even number of electrons was relaxed without spin, and then tested for a lower magnetic state in r²SCAN, but in the hybrids only at saddles with a narrow gap. \"HSE06, relaxed\" is no single point, but has each structure converged again in HSE06. At each charge DFT relaxed starting structures about the site, and for a full shell that stayed there a learned potential proposed more. The lowest form at the site was taken, which needn't be the lowest in the cell. Where hops were searched, it then settled, step by step, into any lower minimum that it reaches with its electrons kept, either over less than 0.2 eV or, if that minimum is no hop away, by a way no higher than its lowest hop. Values are for the settled form unless they say otherwise. Only forms with the H on metal were searched, and a hydroxyl beside trapped electrons may lie lower. Further electrons count as the defect's if a metal within 4.2 Å of the H has a good share of them, so their trap may be a new bond beside it. Some starts at −1 moved metals or an O by 1 to 3 Å to make room for one, and how fast such a form arises is unknown. The learned potential followed up only the first round of those starts, and only where that gave a new or lower form. A formation energy has the Fermi level at the conduction edge, counts O from ½O₂ and H from ½H₂ at rest, and has Kumagai and Oba's correction for a charge's images. A level (q/q′) is the Fermi level at which those charges tie. Levels are counted from the same method's conduction edge in the perfect cell, with its atoms at rest, so a negative one is in the gap and a positive one in the band. That edge is at Γ, from a 2×2×2 mesh. Electrons that spread over more than a quarter of the atoms are the band's, and give no value. Atoms' shares and charges, lengths and harmonic wavenumbers are r²SCAN's. A free energy adds the ideal gas and three modes for each atom that comes or goes, and no other change in the film's vibrations or edges. To see whether the glass itself had relaxed, each full shell's form was undone, with any missing O put back in the best of up to 25 holes. A form one hop away wasn't, and may include such a gain. It's the end of one of the lowest few hops, and others may end lower. In, Ga and Zn count as bonded to O within 2.65, 2.35 and 2.5 Å, and to H within 2.45, 2.2 and 2.25. A bond to O is broken or made if it passes that by 0.15 Å on both sides. Coordinates are in Å from the O, the vacant site, the H or the middle of two H.", "film's_making": "The film is modelled by 7 cubic, periodic and stoichiometric cells of 180 atoms, with no surface and no hydrogen of their own. A learned potential cooled each from a melt, at 30 K/ps from 1,900 to 700 K, at no pressure. Most compositions were cooled more slowly, but those like this one then tend to crystallise. 5 more of this film's cells were dropped for beginning to crystallise. r²SCAN relaxed the cells to zero pressure, though a cube keeps a shear stress of about 1 GPa, and aged them: it put a vacancy (neutral, and +2) or a proton at each O, or a hydride beside each metal atom, relaxed, undid that and relaxed again, and kept any form that was over 0.04 eV lower with no O–O or metal–metal bond. A wider search can still find lower ones. A sputtered or ALD film isn't made so, and its structure may differ.", "known_errors": "At 34 sites r²SCAN's search was repeated with twice the effort and another seed. Of their 60 forms, 49 kept their energy within 0.05 eV. Seven came out lower, by up to 0.4 eV (about 30% of r²SCAN's gap), and four higher, by up to 0.75. Forms in five compositions were relaxed again in cells eight times as large, in r²SCAN at the lower cutoff and with no new search. Some bare vacancies then gave their electrons to the band, and fell by 0.4 to 1.5 eV (30% of r²SCAN's gap or more), so the small cell can hold forms that a film wouldn't. They were all three neutral ones whose filled level lay within 0.3 eV of the conduction edge, three of 13 from there to 0.7, and seven of nine at +1 within 0.6, but none of 13 deeper forms. With electrons kept at the defect, 39 levels moved by 0.05 eV (root mean square; 4% of that gap), and 81 formation energies by 0.06, but 20 others, in which more than five atoms move over 0.5 Å, by 0.18 (15%). At the same structures, 16 r²SCAN levels differed in VASP by 0.04 eV, and 40 formation energies by 0.07 (root mean squares; 3 and 5% of the gap). From each method's conduction edge, 29 levels lay on average 0.57 eV higher in r²SCAN than in the RPA with G₀W₀'s edge, and 0.40 higher in HSE06 (19 and 14% of G₀W₀'s gap). DD-PBE0's and HISS's differed from the RPA's by 2 and 5% of it (root mean squares), though their gaps are 17% wider. Those tests were made before starts that rearrange the film were added at −1. With about twice the starts, that form's energy then stayed within 0.05 eV at 11 of 16 sites, fell at two, by up to 0.7 eV (about half of r²SCAN's gap), and rose at three, by up to 0.5. In cells eight times as large, 20 forms with two electrons trapped beside one H were relaxed again too. Five of the nine whose filled level lay over r²SCAN's conduction edge or within 0.3 eV of it gave them to the band, but none of 11 deeper ones. With their electrons kept, their levels moved by 0.05 eV (root mean square; 3% of r²SCAN's gap). ", "lab_check": "We found no measured thermodynamic level or formation energy of this defect in an amorphous film, so those and their trends with composition are unchecked. In crystalline ZnO, r²SCAN makes H on an O site a shallow donor, as is observed. Five of hydrogen's harmonic wavenumbers in crystalline ZnO and In₂O₃ were 5.3% from measured ones in r²SCAN (root mean square, with the stretches' anharmonicity taken out), which just misses our bar of 5%. This defect's two were 8% low and 5% high. HSE06's gap of amorphous InGaZnO₄ is 21% under measured ones, and DD-PBE0's and HISS's are 8 to 9% over.", "cell": {"atoms": "In72 O108", "side_Å": 13.46, "film's_density_g/cm³": 6.77}, "site": "cell 3, site 100 (In3), an O that was chosen at random, apart from its cell's others", "that_O_in_the_perfect_film": {"its_metals_(and_how_many_O_each_has)": "In at 2.09 Å (5 O), In at 2.10 Å (4 O), In at 2.17 Å (6 O)", "Bader_charge_e": -1.25, "electron's_potential_energy_over_the_mean_at_O_eV": 0.2, "atoms_within_3.5_Å_xyz": "O 0.00 0.00 0.00; In -0.03 -1.24 1.68; In 1.73 0.83 -0.85; In -1.11 1.86 0.02; O 0.64 2.64 -0.98; O -2.03 -1.89 1.25; O -0.39 2.30 1.95; O 1.89 -2.15 1.05; O 2.70 1.03 1.05; O 1.88 -1.63 -2.12; O -2.33 1.48 -1.78; O -3.06 1.21 0.77"}, "cell's_gap_eV": {"r²SCAN": 0.95, "HSE06": 1.92, "DD-PBE0": 2.54, "HISS": 2.86, "HSE06, relaxed": 2.01}, "calculated_static_permittivity_in_the_correction": 15.9, "charges": [{"charge": "+1", "starting_structures": "28", "hydrogen_is": "H on metal", "hydrogen": [{"nearest_O_Å": 2.863, "its_metals": "In at 1.88 Å (4 O), In at 2.35 Å (4 O), In at 2.42 Å (5 O)", "Bader_charge_e": -0.46}], "from_the_chosen_site_Å": 0.32, "film's_change": {"furthest_move": "O by 0.54 Å", "move_over_0.5_Å": "1 O", "bonds_made": "1 In–O"}, "atoms_within_3.5_Å_xyz": "H 0.00 0.00 0.00; In -0.08 -1.20 1.44; In 1.84 0.78 -1.24; In -1.21 2.07 -0.30; O 0.63 2.49 -1.26; O 1.85 -2.07 0.82; O -0.41 2.37 1.62; O -2.06 -1.81 0.93; O 2.64 1.05 0.69; O 1.87 -1.28 -2.10; O -0.13 -0.41 3.34; O -3.08 1.29 0.44; O -2.34 1.52 -2.06", "H's_wavenumbers_cm⁻¹": [1215, 654, 623], "formation_energy_eV": {"r²SCAN": 2.6, "HSE06": 2.53, "DD-PBE0": 2.81, "HISS": 3.13, "HSE06, relaxed": 2.56}, "of_which_the_images'_correction_in_r²SCAN_eV": 0.08, "a_lower_form_one_hop_away": {"hop": "from H on metal to a hydroxyl", "barrier_in_r²SCAN_eV": 1.32, "formation_energy_eV": {"r²SCAN": 2.5, "HSE06": 2.42, "DD-PBE0": 2.71, "HISS": 3.26, "HSE06, relaxed": 2.47}}, "to_add_for_a_free_energy_eV": {"for its O, against 0.2 bar of O₂": {"100 °C": -0.38}, "for its H, against 0.05 bar of H₂": {"100 °C": 0.27, "250 °C": 0.38}, "note": "Those two gases can't be in equilibrium together. In H₂, water sets a far lower potential for O, which wasn't calculated."}}, {"charge": "0", "starting_structures": "7, of which 5 gave electrons to the conduction band", "hydrogen_is": "H on metal", "hydrogen": [{"nearest_O_Å": 2.773, "its_metals": "In at 1.81 Å (4 O), In at 2.15 Å (5 O)", "Bader_charge_e": -0.44}], "trapped_electrons": {"of_the_highest_filled_level": "In with 3 O has 22% (and gains 0.43 e), In with 4 O has 13% (and gains 0.28 e)", "closest_of_those_metals": "In–In at 3.08 Å, against 3.36 in the perfect film"}, "from_the_chosen_site_Å": 0.56, "film's_change": {"furthest_move": "O by 1.76 Å", "move_over_0.5_Å": "4 O and 2 In", "bonds_broken": "3 In–O", "bonds_made": "3 In–O"}, "trapped_electrons'_Kohn–Sham_level_eV": {"r²SCAN": -0.5, "HSE06": -1.07, "DD-PBE0": -1.67, "HISS": -1.71, "HSE06, relaxed": -0.97}, "formation_energy_eV": {"r²SCAN": 5.28, "HSE06": 5.12, "DD-PBE0": 5.13, "HISS": 5.4, "HSE06, relaxed": 5.12}}, {"charge": "−1", "starting_structures": "87, of which 74 gave electrons to the conduction band", "hydrogen_is": "H on metal", "hydrogen": [{"nearest_O_Å": 2.755, "its_metals": "In at 1.84 Å (4 O), In at 2.05 Å (5 O)", "Bader_charge_e": -0.46}], "trapped_electrons": {"of_the_highest_filled_level": "In with 3 O has 22% (and gains 0.68 e), In with 4 O has 10% (and gains 0.28 e)", "closest_of_those_metals": "In–In at 2.83 Å, against 3.36 in the perfect film"}, "from_the_chosen_site_Å": 0.54, "film's_change": {"furthest_move": "O by 1.23 Å", "move_over_0.5_Å": "2 O and 2 In", "bonds_broken": "3 In–O", "bonds_made": "2 In–O"}, "atoms_within_3.5_Å_xyz": "H 0.00 0.00 0.00; In 0.20 -1.27 1.32; In -0.75 1.88 -0.33; O -1.75 -1.95 0.85; O -0.03 2.29 1.61; O -2.70 1.18 0.40; In 2.56 1.10 -1.15; O 1.02 2.54 -1.29; O 2.03 -2.19 0.56; O -1.90 1.39 -2.12; O 0.30 -0.45 3.20", "H's_wavenumbers_cm⁻¹": [1414, 714, 629], "trapped_electrons'_Kohn–Sham_level_eV": {"r²SCAN": 0.37, "HSE06": 0.04, "DD-PBE0": -0.53, "HISS": -0.29, "HSE06, relaxed": -0.2}, "formation_energy_eV": {"r²SCAN": 5.04, "HSE06": 4.7, "DD-PBE0": 4.45, "HISS": 4.68, "HSE06, relaxed": 4.65}, "of_which_the_images'_correction_in_r²SCAN_eV": 0.07, "to_add_for_a_free_energy_eV": {"for its O, against 0.2 bar of O₂": {"100 °C": -0.38}, "for its H, against 0.05 bar of H₂": {"100 °C": 0.28}, "note": "Those two gases can't be in equilibrium together. In H₂, water sets a far lower potential for O, which wasn't calculated."}}], "level_(+1/−1)_from_the_conduction_edge_eV": {"r²SCAN": 1.22, "HSE06": 1.08, "DD-PBE0": 0.82, "HISS": 0.78, "HSE06, relaxed": 1.05}, "that_level_with_the_lower_forms_one_hop_away_eV": {"r²SCAN": 1.27, "HSE06": 1.14, "DD-PBE0": 0.87, "HISS": 0.71, "HSE06, relaxed": 1.09}, "stable_charge_at_the_conduction_edge,_before_any_hop": {"r²SCAN": "+1", "HSE06": "+1", "DD-PBE0": "+1", "HISS": "+1", "HSE06, relaxed": "+1"}, "those_methods_agree_on_it": true, "formation_energy_of_this_site's_vacancy_with_no_H,_before_any_settling_elsewhere,_by_charge_eV": {"+2": {"r²SCAN": 2.62, "HSE06": 2.59, "DD-PBE0": 3.15, "HISS": 3.57, "HSE06, relaxed": 2.64}, "0": {"r²SCAN": 3.72, "HSE06": 3.45, "DD-PBE0": 3.47, "HISS": 3.81, "HSE06, relaxed": 3.44}}, "energy_of_filling_it_from_H₂,_for_each_H,_with_electrons_at_the_conduction_edge_eV": {"from charge 0 to +1": {"r²SCAN": -1.12, "HSE06": -0.92, "DD-PBE0": -0.66, "HISS": -0.68, "HSE06, relaxed": -0.88}, "from charge +2 to +1": {"r²SCAN": -0.02, "HSE06": -0.06, "DD-PBE0": -0.34, "HISS": -0.44, "HSE06, relaxed": -0.08}}, "notes": ["At charge 0, in r²SCAN, the highest filled level lies over the conduction edge or within 0.6 eV of it, so in a larger cell the band may take its electrons.", "At charge −1, in r²SCAN, HSE06, HISS and relaxed HSE06, the highest filled level lies over the conduction edge or within 0.3 eV of it, so in a larger cell the band may take its electrons."], "note_on_the_runs": "A run of rough relaxations has up to four, with the time of all and the steps of the longest.", "run_times": ["rough r²SCAN relaxations of a search, in our DFT code, 13 runs (180 atoms): 66 to 561 s each on 8 vCPUs (AMD EPYC).", "relaxations with a learned potential, and not DFT (180 atoms): 6 s on one shared H100.", "rough r²SCAN relaxations of a search, in our DFT code, 43 runs (180 atoms): 100 to 3,230 s each on 4 vCPUs (AMD EPYC, AMD EPYC 9755, Intel Xeon).", "r²SCAN relaxation and single point, in our DFT code, 3 runs (180 atoms): 214 to 580 s each on 8 vCPUs (AMD EPYC, AMD EPYC 9755).", "single points in HSE06, DD-PBE0, HISS, with the search for lower states, in our DFT code, 2 runs (180 atoms): 48 to 54 s each on one H200.", "HSE06 relaxation and single point, in our DFT code, 2 runs (180 atoms): 23 to 25 s each on one H200.", "r²SCAN force constants by finite differences, in our DFT code, 3 runs (180 atoms): 193 to 461 s each on 8 vCPUs (AMD EPYC).", "single points in HSE06, DD-PBE0, HISS, with the search for lower states, in our DFT code, 2 runs (180 atoms): 58 to 187 s each on one H100.", "HSE06 relaxation and single point, in our DFT code, 2 runs (180 atoms): 25 to 79 s each on one H100.", "the molecule O₂ in each method, in our DFT code (2 atoms): 53 s on one H200.", "the molecule H₂ in each method, in our DFT code (2 atoms): 69 s on one H200.", "r²SCAN relaxation and single point, in our DFT code (180 atoms): 14 s on one H200.", "single points in r²SCAN, HSE06, DD-PBE0, HISS, with the search for lower states, in our DFT code (180 atoms): 130 s on one H200.", "single points in HSE06, with the search for lower states, in our DFT code (180 atoms): 45 s on one H200."]}